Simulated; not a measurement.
{"formula": "SmIr2Si2", "space_group": "I4/mmm", "property": "dilute substitutional solute", "of": {"solute": "Y"}, "method": {"name": "r²SCAN supercell, relaxed in a fixed cell and corrected for its strain", "program": "our DFT code", "known_error": "In pure non-magnetic metals, plain r²SCAN missed 22 measured heats of solution by 0.13 eV on average and up to 0.5, 32 changes of volume by 0.6 Å³ and up to 3.8, with transition metals' the worst, and 18 bindings with a vacancy by 0.07 eV and up to 0.2, and all three heats at saturation were 0.3 to 0.7 eV too high; no compound was checked."}, "notes": ["One atom of Y took the place of one of Sm or Ir or Si in a supercell of 60 atoms that repeats every 10.0 Å, and the atoms were relaxed in the fixed cell. Each of three unlike sites was calculated.", "No site between the atoms was calculated. Each cell was relaxed again after the Y had been pushed 0.3 Å off its place, so that no symmetry could hold it. That gained no more than 0.02 eV. A lower form may still have been missed. Zero-point motion and the entropy of vibrations are left out. The 4f electrons of Sm are held in the core, so their moments are left out, and their number can't change.", "The values leave out spin–orbit coupling.", "The remaining notes are on the crystal's structure and ground state.", "Sm is calculated as trivalent, with its 4f electrons held in the core, so their moment and levels are left out. Its PAW file is pslibrary's, regenerated with an added f projector that was set by agreement with VASP.", "The ground state's values with spin–orbit coupling are our DFT code's without it, plus the changes that VASP finds in r²SCAN, since our DFT code can't add it with our PAW files that hold 4f electrons in the core."], "caution": "The crystal's structure or ground state is in some doubt; see the notes after the results.", "values": {"replaces": "Sm", "heat_of_solution_from_its_element_eV": -2.94, "chemical_potential_of_the_replaced_atom_for_that_heat_from_its_element_eV": -2.93, "heat_of_solution_at_saturation_eV": 0.01, "change_of_volume_Å3_per_solute_atom": -1.5}, "structure": {"cell": {"a": 4.084, "c": 10.049}, "sites": [["Sm", "2a", 0, 0, 0], ["Ir", "4d", 0, 0.5, 0.25], ["Si", "4e", 0, 0, 0.3759]], "relaxed_in": "r²SCAN", "starting_structure": "a calculated one from the Materials Project"}, "ground_state": {"method": "r²SCAN", "program": "our DFT code", "energy_above_hull_meV_per_atom": 0, "magnetic_order_without_4f_moments": "none"}, "notes_on_the_results": {"notes": ["Its heat of solution on Sm is −2.94 eV, counted from hcp Y (space group P6_3/mmc, ferromagnetic in r²SCAN, unlike the real metal; the moments lower that metal by about 40 meV per Y atom), so dissolving it gives off heat. That is for the growth of the host that favours the solute most, with a chemical potential, counted from the element at 0 K, of −2.93 eV for Sm, in equilibrium with solid IrSi from the Materials Project. The heat would be 1.46 eV on Ir and 2.23 eV on Si, in the growth that favours each. So those differences needn't be site preferences. The Y prefers the site of Sm to that of Ir by 5.45 eV where the host is grown poorest in Sm, the site of Sm to that of Ir by 2.81 eV where it is poorest in Ir, and the site of Sm to that of Si by 4.15 eV where it is poorest in Si. At saturation the heat on Sm is 0.01 eV, with chemical potentials, counted from the elements at 0 K, of −0.98 eV for Y and −0.96 eV for Sm, in equilibrium with solid YIr₂Si₂ from the Materials Project. With little or no cost even then, it may dissolve far beyond the dilute limit, or form a compound that isn't listed.", "With the Y on Sm, relaxing moves the nearest atoms: 8 Si by under 0.01 Å; 8 Ir by 0.01 Å inwards. The Y stays on the site, and as nearest neighbours has 8 Si at 3.14 Å and 8 Ir at 3.23 Å. By the cell's stress and the host's bulk modulus, each atom of Y would shrink the crystal by 1.5 Å³, or 9% of a mean atom's volume. This state has no moments, and no run started with one on the solute.", "On Ir the Y would change the volume by +14.0 Å³, and has 4 Si at 2.64 Å and 4 Ir at 2.88 Å. On Si it would change the volume by +16.2 Å³, and has 4 Ir at 2.63 Å and 1 Si at 2.68 Å.", "The remaining notes are on the crystal's structure and ground state.", "Learned potentials relaxed some other structures of this formula and put them higher, and DFT didn't calculate them, so one may still be lower."]}, "run_times": {"this_property": ["Choice of a supercell: 2 s on 16 vCPUs (Intel Xeon).", "Our DFT code, r²SCAN single point (5 atoms, 1,728 k-points): 9 s on 4 vCPUs (Intel Xeon Platinum 8488C).", "Our DFT code, r²SCAN single point, 2 runs (5 atoms, 1,728 k-points): 17 to 18 s each on 4 vCPUs (Intel Xeon).", "Our DFT code, r²SCAN single point, 6 runs (60 atoms): from 60 s (16 k-points, spin-polarised) to 2.5 min (144 k-points) on 16 vCPUs, summing to 9.0 min.", "Our DFT code, r²SCAN relaxation in a fixed cell, 9 runs (60 atoms, 16 k-points): from 21 s (3 steps) to 94 s (6 steps) on 16 vCPUs, summing to 7.5 min.", "Together these used 4.5 vCPU-hours.", "Its runs, timed or not, include those on the perfect crystal, but not any shared ones behind its elements' energies and its competing phases."]}}